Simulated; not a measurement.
{"formula": "RuSbS", "space_group": "P2_1/c", "property": "lattice thermal conductivity", "of": {"temperature_K": 600}, "method": {"name": "the phonons' Boltzmann equation with three-phonon, four-phonon and isotope scattering, and wave-like tunnelling between branches, on forces from r²SCAN", "program": "The DFT code, phono3py 4.13 and FourPhonon 1.3, with our own scripts for the force constants", "known_error": "In our test of r²SCAN near 300 K on 44 crystals that are bonded in three dimensions, it lay typically 13% above single crystals' measured values and 50% above polycrystals', and one in ten was off by a factor of 2."}, "notes": ["The crystal is taken as perfectly ordered, and any mixing of its elements on one kind of site, as in a solid solution, would usually lower the conductivity, and greatly if their masses differ widely.", "The conductivity is a mean over directions, for the perfect lattice as it is at 0 K, whether or not that survives to this temperature.", "The force constants were fitted to the forces in 118 randomly displaced supercells, with Born charges found by perturbation theory with r²SCAN.", "The strongest bonds set the cubic forces' share, which says little of a loosely held atom.", "The carriers' medians are weighted by the heat that each mode carries, and that of the free path needn't be the product of the other two. These medians follow whichever modes still carry the heat, so more scattering can raise them.", "Branches are counted from the lowest at each wavevector.", "The phonons' mesh has 729 wavevectors, and a listed mode's share of the heat is that of all its equivalent wavevectors together. The modes nearest Γ also stand for the longer waves that the mesh misses, so their shares, and those of the lowest frequencies, depend on the mesh.", "Tunnelling between branches is in the conductivity, and is left out of the shares of the heat and of the medians.", "The grains' walls are taken to scatter every phonon. The values by axis within one grain have the bulk crystal's tunnelling.", "Wavevectors q are in the reciprocal axes of the conventional cell.", "The values leave out spin–orbit coupling."], "caution": "The crystal's structure or ground state is in some doubt; see the notes after the results.", "structure": {"cell": {"a": 6.221, "b": 6.158, "c": 6.232, "beta": 111.59}, "sites": [["Ru", "4e", 0.204, 0.0124, 0.1974], ["Sb", "4e", 0.3506, 0.6287, 0.1291], ["S", "4e", 0.1471, 0.1321, 0.8204]], "relaxed_in": "r²SCAN", "starting_structure": "a calculated one from the Materials Project"}, "values": {"conductivity_W_per_m_K": 10, "conductivity_by_axis_W_per_m_K": {"a": 11, "b": 9.3, "c": 10}, "isotopically_pure_conductivity_W_per_m_K": 10, "conductivity_in_100_nm_grains_W_per_m_K": 5.7, "conductivity_by_axis_within_one_100_nm_grain_W_per_m_K": {"a": 5.9, "b": 5.5, "c": 5.7}, "frequency_below_which_heat_is_carried_in_100_nm_grains_cm-1": {"50%": 87, "90%": 149}, "percent_of_heat_by_the_lowest_three_branches_in_100_nm_grains": 70, "lattice_thermal_diffusivity_mm2_per_s": 4.6, "isochoric_heat_capacity_MJ_per_m3_K": 2.18, "heat_carriers": {"median_free_path_nm": 68, "median_speed_km_per_s": 3.3, "median_lifetime_ps": 20, "percent_of_heat_capacity_that_carries_half_the_heat": 1.0}, "frequency_below_which_heat_is_carried_cm-1": {"50%": 67, "90%": 131}, "percent_of_heat_by_frequency_cm-1": {"0 to 20": 2, "20 to 40": 20, "40 to 60": 22, "60 to 80": 18, "80 to 100": 13, "100 to 120": 10, "120 to 140": 6, "140 to 160": 3, "over 160": 4}, "percent_of_heat_by_branch": {"1": 34, "2": 22, "3": 25, "4": 3, "5": 4, "6": 2, "7 to 36": 10}, "modes_that_carry_the_most_heat": [{"branch": 3, "at": "q = (1/9, 0, −1/9)", "equivalent_wavevectors": 2, "frequency_cm-1": 40, "speed_km_per_s": 5.5, "lifetime_ps": 92, "percent_of_heat": 2.7}, {"branch": 1, "at": "q = (0, 0, 1/9)", "equivalent_wavevectors": 2, "frequency_cm-1": 21, "speed_km_per_s": 3.4, "lifetime_ps": 200, "percent_of_heat": 2.1}, {"branch": 1, "at": "q = (0, 1/9, 0)", "equivalent_wavevectors": 2, "frequency_cm-1": 18, "speed_km_per_s": 3.1, "lifetime_ps": 210, "percent_of_heat": 1.8}, {"branch": 3, "at": "q = (0, 1/9, 1/9)", "equivalent_wavevectors": 4, "frequency_cm-1": 51, "speed_km_per_s": 5.7, "lifetime_ps": 32, "percent_of_heat": 1.6}, {"branch": 3, "at": "q = (1/9, 1/9, 0)", "equivalent_wavevectors": 4, "frequency_cm-1": 51, "speed_km_per_s": 5.7, "lifetime_ps": 31, "percent_of_heat": 1.6}, {"branch": 3, "at": "q = (1/9, 0, 0)", "equivalent_wavevectors": 2, "frequency_cm-1": 39, "speed_km_per_s": 6.0, "lifetime_ps": 47, "percent_of_heat": 1.6}, {"branch": 1, "at": "q = (1/9, 0, 0)", "equivalent_wavevectors": 2, "frequency_cm-1": 21, "speed_km_per_s": 3.2, "lifetime_ps": 160, "percent_of_heat": 1.6}, {"branch": 3, "at": "q = (0, 0, 1/9)", "equivalent_wavevectors": 2, "frequency_cm-1": 38, "speed_km_per_s": 5.9, "lifetime_ps": 48, "percent_of_heat": 1.6}], "heat_capacity_weighted_anharmonic_linewidth_percent_of_frequency": 0.83, "cubic_forces_at_classical_thermal_displacements_percent_of_harmonic": 17, "four_phonon_percent_of_heat_carrying_phonons_scattering": 4, "tunnelling_percent_of_conductivity": 1}, "ground_state": {"method": "r²SCAN", "program": "dft", "energy_above_hull_meV_per_atom": 0, "magnetic_order": "none"}, "notes_on_the_results": {"notes": ["The conductivity would be 4% higher without four-phonon scattering, and unchanged in the relaxation-time approximation.", "Our own correction for the longest sound waves, which phono3py's mesh samples poorly, gives 12% of the conductivity.", "By the fitted force constants, the lowest optical mode at Γ is 108 cm⁻¹, with 84% of its kinetic energy on Sb; and the lowest mode of the waves that double the cell, at q = (1/2, 0, 0), is 77 cm⁻¹, moving the atoms mostly along c, with 47% of its kinetic energy on Sb, 39% on Ru and 15% on S.", "A separate calculation of its harmonic spectrum, by frozen waves, found no imaginary mode at its own wavevectors.", "The remaining notes are on the crystal's structure and ground state.", "Without spin–orbit coupling, a narrow gap in r²SCAN of a compound of Sb, Te, Hg or Tl can be too wide as well as too narrow."]}, "run_times": {"this_property": ["Drawing of randomly displaced supercells: 1 s on 4 vCPUs (AMD EPYC).", "r²SCAN single point, 98 runs: from 7 s (36 atoms, 12 k-points) to 32 s (60 atoms, 16 k-points) on 16 vCPUs (AMD EPYC), summing to 27 min.", "r²SCAN single point, 24 runs: from 15 s (36 atoms, 2×2×2 k-mesh) to 37 s (48 atoms, 6 k-points) on 4 vCPUs (AMD EPYC), summing to 9.8 min.", "r²SCAN DFPT permittivity and Born charges with their ground state (12 atoms, 5×5×5 k-mesh, further k-points of its own for the field's response): 43 s on 16 vCPUs (AMD EPYC).", "phono3py and FourPhonon, phonon Boltzmann transport with three-phonon scattering and randomly sampled four-phonon processes, after a fit of force constants to given forces (12 atoms, 729 three-phonon q-points): 6.1 min on 16 vCPUs (AMD EPYC).", "Together these used 9.7 vCPU-hours."]}}